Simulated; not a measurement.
{"formula": "BaNbO2N", "space_group": "P4mm", "property": "orbital make-up of the electronic states", "method": {"name": "r²SCAN, with Löwdin's projections of the states", "program": "our DFT code", "known_error": "In our tests on 61 crystals, our DFT code and VASP agreed within 0.05 eV on a centre and 1 point on a share nine times in ten, but another choice of orbitals often changes a share by 10 to 60% of itself, and typically moves a centre by 0.1 eV, or by 0.3 for an early metal's d and 0.7 for a metal's p."}, "notes": ["Our DFT code projects the states on free atoms' orbitals, made orthogonal by Löwdin's method, and our own script averages over energy, so counts and shares are approximate.", "A shell's centre is the mean energy of the middle 80% of its filled states, over all its element's atoms, and its marks are the means around their 10% and 90% points. Its count includes its share of the bonds, so a formally empty shell has one too.", "What a shell has below the lowest energy that is counted, as in the 2s bands of N, O and F, is left out, so its count can be short.", "Energies are from the valence-band top, and states are counted down to −12 eV, or −17 for Ba 5p. A shell may have gaps between its marks, so its centre is a mean and needn't be a level. Weight in a distant band can pull a mark far out, and the centre too.", "The shares of the highest filled and the lowest empty state are means over any states that are degenerate with them. Those within 0.3 eV can differ, since a flatter band nearby can outweigh that state.", "The rest of the states lies in shells that aren't named, such as most elements' outer s, or in no orbital, as between the atoms. Most metals' empty p shells aren't projected on, so their neighbours' counts and shares take in part of that weight.", "The empty d shell of Ba is projected on for the shares, and not for the counts.", "The d shell of Ba is wide enough to take in part of the neighbours' states, so its weight in the filled states can be too high.", "These states are calculated without spin–orbit coupling, which would split Ba 5p.", "The remaining notes are on the crystal's structure and ground state.", "The gap in r²SCAN is typically 20 to 30% too narrow, by our tests."], "values": {"filled_shells": {"Ba 5p": {"electrons_per_atom": 5.9, "centre_eV": -10.86, "lower_mark_eV": -11.7, "upper_mark_eV": -9.3}, "Nb 4d": {"electrons_per_atom": 2.9, "centre_eV": -3.2, "lower_mark_eV": -5.7, "upper_mark_eV": -0.9}, "O 2p": {"electrons_per_atom": 5.0, "centre_eV": -2.84, "lower_mark_eV": -4.7, "upper_mark_eV": -1.0}, "N 2p": {"electrons_per_atom": 4.2, "centre_eV": -1.18, "lower_mark_eV": -3.2, "upper_mark_eV": -0.2}}, "shares_within_0.3_eV_of_the_valence_band_top_percent": {"N 2p": 61, "O 2p": 23, "Nb 4d": 7, "Ba 5d": 3, "the rest": 5}, "shares_within_0.3_eV_of_the_conduction_band_bottom_percent": {"Nb 4d": 94, "O 2p": 3, "Ba 5d": 3, "the rest": 1}, "shares_of_the_highest_filled_state_percent": {"N 2p": 80, "O 2p": 6, "Nb 4d": 5, "Ba 5d": 2, "the rest": 7}, "shares_of_the_lowest_empty_state_percent": {"Nb 4d": 95, "Ba 5d": 4}}, "structure": {"cell": {"a": 4.051, "c": 4.468}, "sites": [["Ba", "1a", 0, 0, 0], ["Nb", "1b", 0.5, 0.5, 0.4876], ["O", "2c", 0.5, 0, 0.5597], ["N", "1b", 0.5, 0.5, 0.0855]], "relaxed_in": "r²SCAN", "starting_structure": "a calculated one from the Open Quantum Materials Database"}, "ground_state": {"method": "r²SCAN", "program": "our DFT code", "energy_above_hull_meV_per_atom": 25, "magnetic_order": "none"}, "notes_on_the_results": {"notes": ["The highest energy at which Ba 5p holds most of the states is −10.01 eV, and the next band begins 4.75 eV above that.", "The remaining notes are on the crystal's structure and ground state.", "The crystal lies 25 meV per atom above another structure of this formula, one from our own calculations in space group Pmc2_1."]}, "run_times": {"this_property": ["Our DFT code, r²SCAN single point with density of states, 2 runs (5 atoms, 6×6×6 k-mesh, 2,548-point k-mesh for the density of states): 22 to 23 s each on 4 vCPUs (AMD EPYC).", "Of these, the runs added for the analysis of the shells (methods run: r²SCAN) used 88 vCPU-seconds.", "Of these, the runs added for the analysis of the band edges (methods run: r²SCAN) used 92 vCPU-seconds.", "A calculation may also rest on runs that weren't added for it."]}}